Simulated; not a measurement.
{"formula": "RbCl", "space_group": "Fm-3m", "property": "the optical frequencies, with the atoms that move in each", "method": {"name": "lattice dynamics at Γ, starting from the crystal as relaxed in revPBE", "program": "our DFT code", "run_in": "revPBE", "as_run": ["Our DFT code calculated the vibrations at Γ by perturbation theory in revPBE, for the relaxed crystal."], "in_general": "The harmonic frequencies at the zone centre of the primitive cell are calculated in the ground state's own method and magnetic order, for a metal or an insulator. They leave out the longitudinal shift, anharmonicity and the rest of the zone, so they can't show that a crystal is stable. Against 15 or more crystals' measurements, r²SCAN's and HSE06's highest frequency was typically 2 or 3% off, more if soft. Our DFT code gives the force constants, or VASP the forces on displaced atoms, from which our own scripts take them. The scripts impose the crystal's symmetry and the acoustic sum rule, and find the modes."}, "notes": ["Our DFT code calculated the vibrations at Γ by perturbation theory in revPBE, for the relaxed crystal."], "values": {"lowest_optical_vibration_at_Γ_in_cm⁻¹": 85, "highest_vibration_at_Γ_without_the_longitudinal_shift_in_cm⁻¹": 85}, "structure": {"cell": {"a": 6.881}, "sites": [["Rb", "4a", 0, 0, 0], ["Cl", "4b", 0.5, 0.5, 0.5]], "relaxed_in": "revPBE", "starting_structure": "a measured one from the Crystallography Open Database"}, "notes_on_the_results": {"notes": ["Optical vibrations at Γ in cm⁻¹: 85 (×3). Its kinetic energy is 71% Cl and 29% Rb. In a polar crystal these are the transverse frequencies.", "Each element's frequency in cm⁻¹, if one of its atoms moved in every primitive cell, all in step, with the other atoms held, as a root mean square over sites and directions: Rb 46 and Cl 71. The root mean square of all the frequencies at Γ, with the three acoustic ones as zero, is 60 cm⁻¹."]}, "run_times": {"this_calculation": ["Our DFT code, revPBE DFPT Γ-point phonons with their ground state (2 atoms, 5×5×5 k-mesh): 2 s on 4 vCPUs (Intel Xeon)."]}}